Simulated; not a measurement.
{"formula": "Zn2V2O7", "space_group": "P-1", "property": "spin–orbit splittings at the band edges", "method": {"name": "r²SCAN with spin–orbit coupling", "program": "dft", "known_error": "In our tests on 11 semiconductors with no atom heavier than tellurium, r²SCAN's split-off energies were typically 5% under the measured ones (in Carrier and Wei, arXiv:cond-mat/0403409), while its gaps are usually too narrow, and its spin splittings have had only one test against measurement (Sakano et al., arXiv:1205.3005)."}, "notes": ["The bands, and so the gap, were made self-consistent with spin–orbit coupling, with no atom moved.", "The crystal has an inversion, which with time reversal keeps every level twofold, so no band's spins are split.", "Coordinates of k are in the reciprocal axes of the conventional cell.", "The remaining notes are on the crystal's structure and ground state.", "In our tests on thirteen oxides of pentavalent V, the gap in r²SCAN was from 13% narrower than the measured one to 30% wider, and more often wider."], "values": {"r²SCAN_gap_without_the_coupling_eV": 2.43, "r²SCAN_gap_with_the_coupling_eV": 2.43, "valence_top_at": "near k = (0.5, 0.08, −0.25)", "conduction_bottom_at": "near k = (0.06, 0.44, −0.31)", "valence_spin_splitting_meV": 0, "valence_spin_splitting_coefficient_α_eV_Å": 0, "conduction_spin_splitting_meV": 0, "conduction_spin_splitting_coefficient_α_eV_Å": 0}, "structure": {"cell": {"a": 5.09, "b": 5.434, "c": 10.569, "alpha": 102.1, "beta": 100.43, "gamma": 102.3}, "sites": [["Zn", "2i", 0.0377, 0.2878, 0.0758], ["Zn", "2i", 0.3825, 0.2363, 0.392], ["V", "2i", 0.012, 0.3942, 0.631], ["V", "2i", 0.4277, 0.1791, 0.8567], ["O", "2i", 0.1232, 0.3843, 0.2728], ["O", "2i", 0.206, 0.8994, 0.4276], ["O", "2i", 0.2167, 0.0703, 0.9535], ["O", "2i", 0.2451, 0.4819, 0.5284], ["O", "2i", 0.2629, 0.6189, 0.0471], ["O", "2i", 0.2593, 0.354, 0.7599], ["O", "2i", 0.4796, 0.9266, 0.7567]], "relaxed_in": "r²SCAN", "starting_structure": "a guess, made by putting other elements into another crystal's structure, and relaxing or resizing it with learned potentials"}, "ground_state": {"method": "r²SCAN", "program": "dft", "energy_above_hull_meV_per_atom": 13, "magnetic_order": "none"}, "notes_on_the_results": {"notes": ["Without the coupling, neither edge is a threefold level that lies clear of the other bands, so no split-off energy is given.", "The remaining notes are on the crystal's structure and ground state.", "The crystal lies 13 meV per atom above another structure of this formula, one from the Materials Project in space group C2/c."]}, "run_times": {"this_property": ["r²SCAN+SOC single point with band energies (22 atoms, 40 k-points, with a search for the band edges over many further k-points): 24 s on 16 vCPUs (AMD EPYC)."]}}